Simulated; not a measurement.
{"formula": "Y2Fe5Ni3B2", "space_group": "P6mm", "property": "Bader charges", "method": {"name": "r²SCAN, with Bader's analysis of the density", "program": "our DFT code", "known_error": "In our tests on over 100 crystals, our DFT code's and VASP's mean charges of an element differed by 0.01 e in the median, and by about 0.3 e at most, in perchlorates, where our DFT code's match a calculation with all the electrons."}, "notes": ["A Bader charge is not an oxidation state: in a salt it's usually smaller, and in an alloy it also counts how the atoms share the space.", "Our own script averages the atoms' charges, and gives any maximum of the density on a bond between two like atoms of a non-metal or metalloid to those atoms.", "Electrons between the atoms, as in an electride, count as an atom's unless the density has a maximum there.", "The remaining notes are on the crystal's structure and ground state.", "r²SCAN puts the magnetic metals Cr, Fe and Co too low in energy beside many of their compounds, so one that has been made can seem unstable, most of all where that element is among its competing phases.", "r²SCAN can give a metal moments that are too large, or that the real one lacks, and can choose the wrong order."], "values": {"mean_charges_e": {"Y": 1.66, "Fe": -0.15, "Ni": -0.43, "B": -0.66}, "mean_basin_volumes_Å3": {"Y": 14.3, "Fe": 13.5, "Ni": 13.4, "B": 9.1}}, "structure": {"cell": {"a": 5.084, "c": 6.912}, "sites": [["Y", "1a", 0, 0, 0], ["Y", "1a", 0, 0, 0.4998], ["Fe", "2b", "1/3", "2/3", 0.0183], ["Fe", "3c", 0.5, 0, 0.7275], ["Ni", "3c", 0.5, 0, 0.3056], ["B", "2b", "1/3", "2/3", 0.5125]], "relaxed_in": "r²SCAN", "starting_structure": "a calculated one, made by putting other elements into a structure from the Materials Project or the Crystallography Open Database and relaxing it with the learned potential PET-OMat"}, "ground_state": {"method": "r²SCAN", "program": "our DFT code", "energy_above_hull_meV_per_atom": 21, "magnetic_order": "antiferromagnetic"}, "run_times": {"this_property": ["Our DFT code, r²SCAN single point with Bader charges (24 atoms, 400 k-points, spin-polarised): 72 s on 16 vCPUs (AMD EPYC)."]}}